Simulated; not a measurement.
{"formula": "ScPdZn2", "space_group": "Fm-3m", "property": "relaxed structure and formation energy", "method": {"name": "r²SCAN", "program": "dft", "known_error": "On alloys and other crystals with few anions or none in our tests, it missed measured formation enthalpies by 0.05 eV per atom and volumes by 1.5% on average. Its competing phases and elements may have used any of our builds. Put on one zero, their energies agreed within 0.13 meV per atom in nine of ten, but about one magnetic run in fifty ended in another state."}, "notes": ["The hull is built from a list of measured and predicted phases of these elements, in the same method. Most of those were relaxed by a learned potential and then loosely by DFT, which in a few left the potential's cell as it was.", "In our tests the cohesive energies of 22 transition metals missed by 0.4 eV per atom on average, and a compound carries its elements' errors in proportion.", "The states at the Fermi level are averaged over about 0.1 eV.", "The formation energy is relative to hcp Sc (ferromagnetic in r²SCAN, unlike the real metal; the moments lower that metal by about 40 meV per Sc atom), fcc Pd (ferromagnetic in r²SCAN, unlike the real metal; the moments lower that metal by about 10 meV per Pd atom) and hcp Zn.", "Our list of phases has no other structure of this formula, so none was compared.", "The relaxed crystal is itself among the listed phases, one from the Materials Project."], "structure": {"cell": {"a": 6.276}, "sites": [["Sc", "4a", 0, 0, 0], ["Pd", "4b", 0.5, 0.5, 0.5], ["Zn", "8c", 0.25, 0.25, 0.25]], "relaxed_in": "r²SCAN", "before_relaxation": {"source": "a calculated one from the Open Quantum Materials Database", "space_group": "I4/mmm", "cell": {"a": 4.101, "c": 7.602}, "sites": [["Sc", "2a", 0, 0, 0], ["Pd", "2b", 0, 0, 0.5], ["Zn", "4d", 0, 0.5, 0.25]]}}, "values": {"formation_energy_eV_per_atom": -0.559, "energy_above_hull_meV_per_atom": 32, "cohesive_energy_eV_per_atom": 3.33, "band_gap_eV": 0.0, "states_at_fermi_level_per_eV_per_atom": 0.37, "unenhanced_sommerfeld_coefficient_mJ_per_K2_per_mol_of_atoms": 0.88, "density_g_per_cm3": 7.58, "volume_Å3_per_atom": 15.45, "magnetic_order": "none", "dimensions_of_bonding": 3, "is_polar": false, "nearest_neighbours_Å": {"Pd–Zn": 2.72, "Sc–Zn": 2.72}, "neighbours": {"Sc": "8 Zn at 2.72 Å and 6 Pd at 3.14 Å", "Pd": "8 Zn at 2.72 Å and 6 Sc at 3.14 Å", "Zn": "4 Pd at 2.72 Å, 4 Sc at 2.72 Å and 6 Zn at 3.14 Å"}, "lowest_mixture_of_other_formulas": [{"formula": "ScPdZn", "space_group": "Cmcm", "share_of_atoms": 0.6, "formation_energy_eV_per_atom": -0.739, "structure_is_from": "the Materials Project"}, {"formula": "PdZn3", "space_group": "I4/mmm", "share_of_atoms": 0.2, "formation_energy_eV_per_atom": -0.376, "structure_is_from": "the Materials Project"}, {"formula": "ScZn3", "space_group": "Pnma", "share_of_atoms": 0.2, "formation_energy_eV_per_atom": -0.359, "structure_is_by_analogy": true}], "energy_above_that_mixture_meV_per_atom": 32}, "notes_on_the_results": {"notes": ["DFT reaches this structure both by itself and after a learned potential has taken the relaxation's first steps. No distortion of lower symmetry was looked for, except any that an order of spins or orbitals brings, so the crystal may be unstable against one.", "The crystal's relaxation began in space group I4/mmm with 4 atoms in the primitive cell, and ended within 0.03 Å of the higher symmetry of space group Fm-3m.", "No lower state came from starting with parallel or opposed spins."]}, "run_times": {"relaxation_and_ground_state": ["The learned potential PET-MAD, first guess at the structure, which DFT may not use (4 atoms): 11 s on 4 vCPUs (Intel Xeon).", "r²SCAN single point, 9 runs: from 5 s (4 atoms, 8×8×8 k-mesh, spin-polarised, light settings) to 26 s (8 atoms, 256 k-points, spin-polarised, light settings) on 4 vCPUs, summing to 2.2 min.", "r²SCAN relaxation, 3 runs (4 atoms): from 10 s (6×6×6 k-mesh, 2 steps) to 22 s (600 k-points, 6 steps) on 4 vCPUs, summing to 47 s.", "r²SCAN relaxation (4 atoms, 15×15×15 k-mesh, 4 steps): 11 s on 16 vCPUs (Intel Xeon).", "r²SCAN single point with band energies (4 atoms, 9×9×9 k-mesh, bands at 307 k-points): 11 s on 4 vCPUs (AMD EPYC).", "Together these used 16 vCPU-minutes."]}}